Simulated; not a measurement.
{"formula": "La2CuPdO6", "space_group": "R-3", "property": "relaxed structure and formation energy", "method": {"name": "r²SCAN", "program": "dft", "known_error": "On oxides and halides in our tests, it missed measured formation enthalpies by 0.07 eV per atom and volumes by 1% on average. Its competing phases and elements may have used any of our builds. Put on one zero, their energies agreed within 0.13 meV per atom in nine of ten, but about one magnetic run in fifty ended in another state."}, "notes": ["A learned potential took the relaxation's first steps, and DFT finished it. No distortion of lower symmetry was looked for, except any that an order of spins or orbitals brings, so the crystal may be unstable against one.", "The hull is built from a list of measured and predicted phases of these elements, in the same method. Most of those were relaxed by a learned potential and then loosely by DFT, which in a few left the potential's cell as it was.", "In our tests the cohesive energies of 22 transition metals missed by 0.4 eV per atom on average, and a compound carries its elements' errors in proportion.", "The states at the Fermi level are averaged over about 0.1 eV.", "Through its 9 O, La shares faces with 1 Cu and 1 Pd, edges with 6 La, 3 Cu and 3 Pd, and corners with 6 La. Through its 6 O, Cu shares faces with 2 La, edges with 6 La, and corners with 6 Pd. Through its 6 O, Pd shares faces with 2 La, edges with 6 La, and corners with 6 Cu.", "r²SCAN binds monovalent Cu in oxides too weakly against divalent Cu and the metal, by about 0.1 eV for each Cu atom in our test against measurement. So it makes Cu₂O unstable against CuO and Cu, though the real one is stable.", "Without a U, r²SCAN can turn an insulating oxide or halide with moments into a metal.", "r²SCAN can give a metal moments that are too large, or that the real one lacks, and can choose the wrong order."], "caution": "Some of these results are doubtful; see the notes after them.", "structure": {"cell": {"a": 5.647, "c": 13.242}, "sites": [["La", "6c", 0, 0, 0.2494], ["Cu", "3a", 0, 0, 0], ["Pd", "3b", 0, 0, 0.5], ["O", "18f", 0.0019, 0.4266, 0.7497]], "relaxed_in": "r²SCAN", "before_relaxation": {"source": "a calculated one from the Alexandria database", "space_group": "R-3", "cell": {"a": 5.725, "c": 13.275}, "sites": [["La", "6c", 0, 0, 0.2489], ["Cu", "3a", 0, 0, 0], ["Pd", "3b", 0, 0, 0.5], ["O", "18f", 0.0029, 0.4189, 0.7498]]}}, "values": {"formation_energy_eV_per_atom": -2.227, "energy_above_hull_meV_per_atom": 7, "cohesive_energy_eV_per_atom": 5.52, "band_gap_eV": 0.0, "states_at_fermi_level_per_eV_per_atom": 0.2, "unenhanced_sommerfeld_coefficient_mJ_per_K2_per_mol_of_atoms": 0.48, "density_g_per_cm3": 7.41, "volume_Å3_per_atom": 12.19, "magnetic_order": "ferromagnetic", "kind_of_order_is_decided_in_this_method": true, "net_moment_μB_per_formula_unit": 1.0, "dimensions_of_bonding": 3, "is_polar": false, "nearest_neighbours_Å": {"Cu–O": 2.0, "Pd–O": 2.02, "La–O": 2.4}, "neighbours": {"La": "9 O (3 at 2.40, 3 at 2.77 and 3 at 2.78 Å) [3 more O at 3.24 Å]", "Cu": "6 O at 2.00 Å [CuO₆ octahedron]", "Pd": "6 O at 2.02 Å [PdO₆ octahedron]", "O": "1 Cu at 2.00 Å, 1 Pd at 2.02 Å (Cu–O–Pd 156°) and 3 La (1 at 2.40, 1 at 2.77 and 1 at 2.78 Å)"}, "shortest_distances_of_other_pairs_Å": {"La–Cu": 3.3, "La–Pd": 3.32, "La–La": 3.93, "Cu–Pd": 3.94}, "lowest_mixture_of_other_formulas": [{"formula": "LaCuO3", "space_group": "R-3c", "share_of_atoms": 0.5, "formation_energy_eV_per_atom": -2.266, "structure_is_from": "the Materials Project"}, {"formula": "La2Pd2O7", "space_group": "Fd-3m", "share_of_atoms": 0.275, "formation_energy_eV_per_atom": -2.019, "structure_is_from": "Alexandria"}, {"formula": "La2Pd2O5", "space_group": "P4_2/m", "share_of_atoms": 0.225, "formation_energy_eV_per_atom": -2.401, "structure_is_from": "the Materials Project"}], "energy_above_that_mixture_meV_per_atom": 1}, "notes_on_the_results": {"notes": ["The formation energy is relative to double hcp La, fcc Cu, fcc Pd (ferromagnetic in r²SCAN, unlike the real metal; the moments lower that metal by about 10 meV per Pd atom) and O₂ molecules.", "The crystal lies 7 meV per atom above another structure of this formula, one from Alexandria in space group P2_1/c. That structure has a formation energy of −2.234 eV per atom and 12.3 Å³ per atom, and is listed with 20 atoms in its primitive cell. On its own mesh of k-points, that structure's gap is zero in r²SCAN (a full calculation may find another magnetic order, and a gap that differs by about 1 eV).", "The Cu ions lie on a symmetry axis and, by a rough count from the net moment, may have their d level partly filled. Uniform strains that split it led to no clearly lower state, but no run started from a Jahn–Teller distortion that alternates from ion to ion. So r²SCAN could have missed a gap that needs such a distortion, or an order of the orbitals or charges.", "Its electrons could fill whole bands, but these overlap the next by at least 1.05 eV."]}, "run_times": {"relaxation_and_ground_state": ["The learned potential PET-MAD, first guess at the structure, which DFT may not use (10 atoms): 12 s on 4 vCPUs (AMD EPYC).", "r²SCAN single point, 11 runs (10 atoms): from 10 s (162 k-points, light settings) to 27 s (98 k-points, spin-polarised, light settings) on 4 vCPUs (Intel Xeon), summing to 3.7 min.", "r²SCAN single point, 9 runs (spin-polarised): from 12 s (20 atoms, 81 k-points, light settings) to 4.6 min (40 atoms, 256 k-points) on 16 vCPUs (Intel Xeon), summing to 9.7 min.", "r²SCAN relaxation, 3 runs (spin-polarised): from 19 s (10 atoms, 7×7×7 k-mesh, 5 steps) to 5.1 min (40 atoms, 84 k-points, 7 steps) on 16 vCPUs (Intel Xeon), summing to 6.4 min.", "r²SCAN single point with band energies, 2 runs (10 atoms, 1,024 k-points, spin-polarised): 21 s (bands at 14 k-points) and 28 s (bands at 294 k-points) on 16 vCPUs (Intel Xeon).", "Together these used 4.8 vCPU-hours."]}}